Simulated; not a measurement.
{"material": "amorphous Al₇₆Si₁₆Y₈ oxide", "family": "silicate glasses and oxynitrides", "design": {"base": "Al", "second": "Si", "second_percent": 16, "third": "Y", "third_percent": 8, "fourth": null, "fourth_percent": 0, "nitrogen": 0}, "nominal_atomic_percent": {"Al": 29.46, "O": 61.24, "Si": 6.2, "Y": 3.1}, "method": "One cell of this glass, which learned potentials quenched from the melt and DFT then relaxed. One cell's values scatter about the glass's. Springs kept the hot anions from pairing. So fast a quench leaves more disorder than a real glass has, and the composition may really crystallise or unmix. VASP then calculated the cells in r²SCAN+rVV10 at one k-point, without spin. A cell counts as relaxed if no force is over 0.15 eV/Å. A learned potential proposes how the ions follow a strain or a field, and directions in which it slides are pinned. That can leave one cell's modulus a fifth too high. The moduli are Voigt's averages, an upper bound. Neighbours are counted within 1.32 times the cation's usual distance to its three nearest anions, and their means are over the cations. The mean bond length averages each kind of bond's median. The formation energy is from the elements' crystals and molecules, whose runs had their own cutoff and k-meshes, with no correction. The electrons' responses are plain r²SCAN's. The spectrum is of independent electrons on a finer mesh, with the empty bands raised by HSE06's shift. Tauc's line is fitted where α is 30,000 to 200,000 per cm, and no gap is given where it ends well below the cells' lowest transitions. The index is at 633 nm, from ε∞ in a finite field, with that spectrum's dispersion.", "check_against_measurements": {"summary": "Against measurements on dense films and bulk glasses of oxides and oxynitrides, this method's mean error, and its root-mean-square error in a change, were: density 1% low and 5% (45 cases); Young's modulus 18% low and 21% (29 cases); index 1% high and 3% (34 cases); dielectric constant κ 3% low and 37% (76 cases); Tauc gap 13% low and 23% (31 cases, and 1 with no value). Over amorphous materials of all sorts, they were 1% high and 2% for 50 bond lengths, and 1% high and 13% for 53 coordination numbers. No formation energy or thermal conductivity was compared.", "properties": {"density": {"bar": "met", "least_change_taken_as_resolved": "12%"}, "Young's modulus": {"bar": "missed, with an error in a change of 21% (23% among films), against a bar of 11% and 64% for predicting no change", "least_change_taken_as_resolved": "26%"}, "refractive index": {"bar": "missed, with an error in a change of 4.1% among films, against a bar of 3.5% and 19% for predicting no change", "least_change_taken_as_resolved": "7%"}, "dielectric constant κ": {"bar": "missed, with an error in a change of 37% (45% among films), against a bar of 15% and 90% for predicting no change", "least_change_taken_as_resolved": "45%"}, "Tauc gap": {"bar": "missed, with an error in a change of 23%, against a bar of 9% and 39% for predicting no change", "least_change_taken_as_resolved": "26%"}, "mean bond length": {"bar": "missed, with an error in a change of 2.7% among films, against a bar of 2% and 22% for predicting no change", "least_change_taken_as_resolved": "4%"}, "mean coordination number": {"bar": "missed, with an error in a change of 13% (15% among films), against a bar of 10% and 69% for predicting no change", "least_change_taken_as_resolved": "17%"}}}, "atoms_in_the_cell": {"Al": 29, "O": 60, "Si": 6, "Y": 3}, "density_g_per_cm3": 3.206, "youngs_modulus_gpa": 118.391, "mean_coordination": 4.579, "mean_bond_length_angstrom": 1.84, "formation_energy_ev_per_atom": -3.226, "static_dielectric_constant": 8.624, "refractive_index": 1.668, "tauc_gap_ev": 6.097, "bulk_modulus_gpa": 92.956, "shear_modulus_gpa": 45.969, "electronic_dielectric_constant": 2.74, "hse06_gap_between_levels_at_gamma_ev": 5.79, "failures": [], "structure_from_the_learned_potential": {"cubic_cell_side_angstrom": 10.443, "positions_angstrom": {"Al": [[1.015, 6.306, 7.032], [3.231, 7.989, 6.731], [9.107, 0.375, 0.697], [6.725, 9.78, 10.354], [0.38, 2.85, 10.172], [6.465, 0.718, 7.586], [4.775, 8.685, 9.177], [4.016, 5.842, 2.81], [9.655, 5.991, 3.602], [9.255, 9.622, 6.663], [4.234, 5.888, 8.769], [8.947, 4.072, 5.888], [4.451, 2.547, 8.961], [8.306, 7.117, 6.136], [1.171, 1.07, 5.139], [7.066, 6.423, 9.787], [6.384, 3.978, 7.578], [7.349, 1.828, 2.314], [9.36, 5.332, 8.638], [9.036, 8.463, 8.942], [5.739, 5.916, 4.881], [9.936, 5.353, 1.172], [5.009, 8.71, 2.046], [3.379, 9.681, 4.351], [3.665, 4.787, 6.096], [0.504, 8.556, 4.898], [8.086, 8.067, 1.784], [7.917, 1.804, 5.297], [9.981, 2.826, 3.019]], "O": [[7.468, 3.209, 6.293], [5.735, 2.994, 1.923], [3.646, 4.496, 1.818], [8.069, 8.37, 7.459], [5.545, 4.905, 6.273], [3.206, 6.375, 10.036], [7.172, 0.622, 1.029], [5.536, 7.054, 8.965], [4.217, 8.642, 5.481], [9.872, 3.897, 7.43], [4.721, 4.244, 8.56], [9.171, 1.632, 2.012], [10.366, 9.32, 8.083], [9.135, 8.412, 5.233], [1.537, 7.769, 6.203], [3.897, 5.739, 4.578], [7.519, 5.117, 8.407], [3.339, 1.952, 2.556], [3.781, 7.475, 2.3], [4.933, 9.306, 0.391], [5.359, 0.766, 6.182], [3.332, 8.903, 8.225], [1.147, 2.794, 1.295], [6.677, 7.271, 5.385], [8.66, 5.541, 4.971], [5.887, 5.449, 3.125], [0.929, 6.074, 8.776], [7.111, 8.004, 0.312], [3.522, 1.372, 7.984], [9.678, 6.324, 7.053], [0.433, 7.202, 3.728], [3.451, 6.289, 7.219], [7.158, 1.092, 3.926], [1.762, 0.158, 1.261], [9.746, 4.298, 10.208], [1.503, 3.185, 8.852], [6.679, 5.225, 0.616], [4.669, 9.947, 3.259], [1.468, 8.382, 10.156], [1.699, 4.69, 6.495], [9.451, 9.223, 1.641], [10.306, 1.184, 9.978], [7.88, 3.641, 2.568], [7.945, 0.476, 6.531], [10.316, 4.559, 2.776], [5.984, 9.917, 8.695], [1.084, 2.09, 6.511], [6.674, 8.464, 2.771], [0.937, 6.323, 0.976], [3.783, 3.032, 5.977], [3.923, 2.363, 0.114], [0.975, 1.709, 3.501], [6.144, 2.274, 8.354], [2.908, 0.629, 5.394], [8.806, 6.465, 2.095], [8.929, 6.8, 9.638], [8.415, 9.897, 9.732], [1.761, 9.372, 3.861], [9.374, 2.737, 4.754], [0.116, 10.245, 5.593]], "Si": [[3.896, 1.501, 6.386], [1.02, 3.417, 7.344], [1.671, 6.767, 10.039], [6.616, 4.463, 2.009], [4.107, 2.984, 1.571], [1.841, 1.547, 2.07]], "Y": [[6.336, 9.436, 4.716], [1.571, 10.324, 9.177], [1.147, 8.488, 1.942]]}}, "structure_relaxed_by_dft": {"cubic_cell_side_angstrom": 10.41, "positions_angstrom": {"Al": [[0.986, 6.185, 6.962], [3.199, 7.893, 6.67], [9.068, 0.476, 0.638], [6.648, 9.908, 10.28], [0.471, 2.85, 10.197], [6.511, 0.716, 7.555], [4.761, 8.646, 9.098], [3.96, 5.852, 2.799], [9.509, 5.993, 3.551], [9.22, 9.535, 6.75], [4.211, 5.83, 8.732], [8.974, 4.215, 5.949], [4.45, 2.512, 8.952], [8.206, 7.075, 6.118], [1.176, 1.017, 5.201], [7.055, 6.378, 9.67], [6.374, 3.939, 7.538], [7.357, 1.911, 2.333], [9.356, 5.223, 8.64], [8.813, 8.477, 9.109], [5.728, 5.914, 4.853], [9.85, 5.378, 1.127], [4.944, 8.716, 2.026], [3.352, 9.623, 4.335], [3.67, 4.728, 6.058], [0.466, 8.506, 4.899], [8.06, 8.091, 1.667], [8.019, 1.856, 5.317], [10.047, 2.857, 3.009]], "O": [[7.527, 3.229, 6.315], [5.718, 3.044, 1.951], [3.6, 4.495, 1.822], [8.029, 8.239, 7.517], [5.547, 4.877, 6.228], [3.163, 6.256, 9.993], [7.109, 0.695, 1.069], [5.504, 7.01, 8.919], [4.18, 8.563, 5.43], [9.869, 3.759, 7.52], [4.716, 4.199, 8.514], [9.165, 1.681, 2.008], [10.256, 9.204, 8.204], [9.079, 8.378, 5.287], [1.487, 7.66, 6.167], [3.865, 5.704, 4.56], [7.5, 5.073, 8.378], [3.361, 1.961, 2.616], [3.7, 7.494, 2.298], [4.95, 9.241, 0.359], [5.385, 0.737, 6.152], [3.309, 8.817, 8.152], [1.151, 2.773, 1.399], [6.594, 7.323, 5.367], [8.437, 5.55, 4.86], [5.839, 5.511, 3.087], [0.874, 6.069, 8.702], [7.285, 8.124, 0.051], [3.544, 1.325, 7.977], [9.585, 6.025, 6.874], [0.323, 7.211, 3.684], [3.417, 6.203, 7.183], [7.216, 1.16, 3.949], [1.823, 0.136, 1.318], [9.738, 4.233, 10.202], [1.612, 3.215, 8.897], [6.584, 5.294, 0.587], [4.642, 9.941, 3.248], [1.558, 8.353, 10.13], [1.681, 4.577, 6.463], [9.422, 9.229, 1.454], [10.37, 1.198, 9.968], [7.861, 3.719, 2.509], [7.976, 0.47, 6.517], [10.259, 4.603, 2.742], [5.907, 9.907, 8.624], [1.126, 1.951, 6.643], [6.639, 8.464, 2.629], [0.899, 6.317, 0.943], [3.796, 2.983, 5.961], [3.948, 2.339, 0.15], [0.99, 1.665, 3.566], [6.143, 2.253, 8.33], [2.917, 0.589, 5.396], [8.714, 6.487, 2.025], [8.936, 6.684, 9.624], [8.291, 10.155, 9.56], [1.722, 9.331, 3.875], [9.439, 2.849, 4.773], [0.15, 10.149, 5.697]], "Si": [[3.917, 1.452, 6.377], [1.05, 3.329, 7.395], [1.652, 6.735, 9.976], [6.577, 4.524, 1.983], [4.097, 2.99, 1.602], [1.871, 1.51, 2.144]], "Y": [[6.338, 9.464, 4.649], [1.552, 10.258, 9.085], [1.162, 8.456, 1.925]]}}, "run_times": ["melt and quench on the learned potential PET-MAD-S 1.6 (with VASP's single points, to correct its pressure), 6 runs (98 to 101 atoms): 2,218 to 7,025 s each on 4 vCPUs (AMD EPYC, Intel Xeon).", "r²SCAN+rVV10 relaxation in VASP, 6 runs (98 to 101 atoms): 264 to 440 s each on 16 vCPUs (AMD EPYC, Intel Xeon).", "r²SCAN response to a field in VASP, 4 runs (98 atoms): 652 to 938 s each on 16 vCPUs (AMD EPYC, Intel Xeon).", "r²SCAN+rVV10 force constants in VASP, 4 runs (98 atoms): 330 to 690 s each on 16 vCPUs (AMD EPYC, Intel Xeon).", "r²SCAN+rVV10 elastic constants in VASP, 6 runs (98 to 101 atoms): 651 to 964 s each on 16 vCPUs (AMD EPYC, Intel Xeon).", "HSE06 levels in VASP, 4 runs (98 atoms): 141 to 178 s each on 16 vCPUs (AMD EPYC).", "r²SCAN optical spectrum in VASP, 4 runs (98 atoms): 259 to 585 s each on 16 vCPUs (AMD EPYC, Intel Xeon)."]}